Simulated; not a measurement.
{"formula": "CsKPtH2", "space_group": "R3m", "property": "relaxed structure and formation energy", "method": {"name": "r²SCAN+rVV10", "program": "our DFT code"}, "notes": ["A learned potential took the relaxation's first steps, and DFT finished it. No distortion of lower symmetry was looked for, except any that an order of spins or orbitals brings, so the crystal may be unstable against one.", "The values with spin–orbit coupling rest on a further run, with no atom moved. All the others leave it out. In our tests on six compounds, our DFT code and VASP differed by 0.01 eV per atom on average in the coupling's effect on the formation energy.", "The hull is built from a list of measured and predicted phases of these elements, in the same method. Most of those were relaxed by a learned potential and then loosely by DFT, which in a few left the potential's cell as it was.", "In our tests the cohesive energies of 22 transition metals missed by 0.4 eV per atom on average, and a compound carries its elements' errors in proportion.", "The formation energy leaves out zero-point energy, which matters with so much hydrogen.", "A label such as H1 counts that element's sites, in the structure's order.", "The formation energy is relative to bcc Cs, bcc K, fcc Pt and H₂ molecules.", "Our list of phases has no other structure of this formula, so none was compared.", "The gap in r²SCAN+rVV10 is typically 20 to 30% too narrow, by our tests.", "With spin–orbit coupling a gap in r²SCAN+rVV10 is usually too narrow, so it needn't be nearer the real one than the gap without."], "structure": {"cell": {"a": 5.254, "c": 17.54}, "sites": [["Cs", "3a", 0, 0, 0], ["K", "3a", 0, 0, 0.4896], ["Pt", "3a", 0, 0, 0.7421], ["H", "3a", 0, 0, 0.6465], ["H", "3a", 0, 0, 0.8354]], "relaxed_in": "r²SCAN+rVV10", "before_relaxation": {"source": "a calculated one from the Open Quantum Materials Database", "space_group": "R3m", "cell": {"a": 5.303, "c": 17.785}, "sites": [["Cs", "3a", 0, 0, 0], ["K", "3a", 0, 0, 0.4915], ["Pt", "3a", 0, 0, 0.7444], ["H", "3a", 0, 0, 0.6492], ["H", "3a", 0, 0, 0.8375]]}}, "values": {"formation_energy_eV_per_atom": -0.338, "energy_above_hull_meV_per_atom": 44, "cohesive_energy_eV_per_atom": 2.84, "band_gap_eV": 2.58, "gap_is_direct": false, "least_direct_gap_eV": 2.61, "density_g_per_cm3": 4.38, "volume_Å3_per_atom": 27.96, "magnetic_order": "none", "formation_energy_with_spin_orbit_eV_per_atom": -0.311, "band_gap_with_spin_orbit_eV": 2.08, "least_direct_gap_with_spin_orbit_eV": 2.15, "dimensions_of_bonding": 3, "is_polar": true, "nearest_neighbours_Å": {"Pt–H": 1.64, "K–H": 2.75, "Cs–H": 2.89}, "neighbours": {"Cs": "4 H (1 at 2.89 and 3 at 3.05 Å) [CsH₄, all to one side, with angles of 83 and 119°]", "K": "4 H (1 at 2.75 and 3 at 3.04 Å) [KH₄, all to one side, with angles of 86 and 119°]", "Pt": "2 H at 1.64 and 1.68 Å (180° apart)", "H1": "1 Pt at 1.68 Å, 1 K at 2.75 Å and 3 Cs at 3.05 Å", "H2": "1 Pt at 1.64 Å, 1 Cs at 2.89 Å and 3 K at 3.04 Å"}, "shortest_distances_of_other_pairs_Å": {"Cs–Pt": 3.31, "K–Pt": 3.35}, "lowest_mixture_of_other_formulas": [{"formula": "Cs2PtH2", "space_group": "I4/mmm", "share_of_atoms": 0.5, "formation_energy_eV_per_atom": -0.392, "structure_is_by_analogy": true}, {"formula": "K2PtH4", "space_group": "P4_2/mnm", "share_of_atoms": 0.35, "formation_energy_eV_per_atom": -0.472, "structure_is_from": "the Materials Project"}, {"formula": "K7Pt12", "space_group": "P-1", "share_of_atoms": 0.079, "formation_energy_eV_per_atom": -0.268, "structure_is_from": "our own calculations"}, {"formula": "K", "share_of_atoms": 0.071}], "energy_above_that_mixture_meV_per_atom": 44}, "notes_on_the_results": {"notes": ["No moments survive from a start with parallel spins.", "The band gap is indirect, from a point near k = (0.29, 0.3, 1.32) to a point near k = (0.02, 0.38, 0.08). The least direct gap lies at a point near k = (0, 0.37, 0.11). Here k is in the reciprocal axes of the conventional cell."], "on_the_method": {"known_error": "On compounds with a large volume per atom in our tests, it missed measured formation enthalpies by 0.06 eV per atom and volumes by 1.7% on average. Its competing phases and elements may have used any of our builds. Put on one zero, their energies agreed within 0.13 meV per atom in nine of ten, but about one magnetic run in fifty ended in another state."}}, "run_times": {"relaxation_and_ground_state": ["The learned potential PET-MAD, first guess at the structure, which DFT may not use (5 atoms): 14 s on 4 vCPUs (Intel Xeon).", "Our DFT code, r²SCAN+rVV10 single point, 3 runs (5 atoms): from 4 s (50 k-points) to 10 s (108 k-points, spin-polarised) on 4 vCPUs, summing to 22 s.", "Our DFT code, r²SCAN+rVV10 relaxation (5 atoms, 108 k-points, 5 steps): 7 s on 4 vCPUs (Intel Xeon).", "Our DFT code, r²SCAN+rVV10 single point with band energies, 3 runs (5 atoms, 108 k-points): from 8 s (bands at 57 k-points) to 13 s (bands at 61 k-points) on 4 vCPUs, summing to 32 s.", "Our DFT code, r²SCAN+rVV10+SOC single point with band energies (5 atoms, 50 k-points, bands at 12 k-points): 7 s on 4 vCPUs (Intel Xeon).", "Our DFT code, r²SCAN+rVV10+SOC single point with band energies (5 atoms, 50 k-points, with a search for the band edges over many further k-points): 7 s on 16 vCPUs (Intel Xeon).", "Together these used 7.3 vCPU-minutes."]}}